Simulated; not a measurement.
{"what": "Modifying a surface, as before an etch: O replaced by 2 Cl, on bare hexagonal La₂O₃(0001)", "coverage": "1 exchange in the cell, which is 0.8 per nm², or 1/9 for each (1×1) cell of the unreconstructed face", "series": "The coverage changes, through 1, 2, 4, 7 and 9 in the cell.", "method": "Plane-wave PAW DFT in our DFT code, with a smooth cutoff centred on 570 eV, a Γ-centred 2×2 mesh, a dipole correction, and Gaussian smearing of 0.02 eV, extrapolated to zero. Slabs and gases were relaxed in r²SCAN+rVV10. RPBE, rev-vdW-DF2 and HSE06 are single points on the r²SCAN+rVV10 structures and lattice, and of those only rev-vdW-DF2 has dispersion. The cell keeps the untreated lattice, so a modified layer can be strained. Energies have no zero-point, thermal or spin–orbit terms, and none is a barrier. Each slab's energy had a search for lower electronic states, spin-polarised ones included (a lighter one in HSE06). Each gas is the lowest of a few shapes, in each functional's own lowest spin, which needn't be the measured ground state.", "starting_surface": "La₃₆O₅₄, over 120.3 Å². The slab was cut from the bulk crystal, with 2 layers of five planes, of which the lowest is held. Its back is bare and relaxed.", "search": "Basin hopping with short anneals, on the learned potentials PET-MAD-XS and PET-MAD-S (1.6), which have no spin, tried 5,365 structures, with the added atoms on the surface, in its bonds and beneath it. The lowest structures with other added elements were also tried here, first on a learned potential. The surface's own atoms could move, but none was added or lost beyond the exchange, which fixes only the net composition. A structure didn't count if a molecule had come off, if two like added atoms had bonded, if one lay among the held atoms, or if it stood over 6 Å above the starting top. DFT calculated 16 of them and relaxed 9, with PET-MAD-S choosing the optimiser's steps. The lowest in this cell needn't be the real surface's form, nor one that it can reach.", "known_errors": "This surface's values haven't been checked against measurements. On elemental metals, r²SCAN+rVV10 overbound 14 measured adatoms by a mean 12% of their bonds (0.41 eV), and RPBE erred by 5%. Against nine measured enthalpies of reactions among main-group gases, the bare electronic energies were off by a mean 2% (0.16 eV) in r²SCAN+rVV10, 8% in RPBE, 5% in rev-vdW-DF2 and 2% in HSE06. Against four of tungsten's fluorides, which also lack spin–orbit coupling, r²SCAN+rVV10 overbound by a mean 7% (0.9 eV). Removal energies haven't been checked against measurements, and aren't etch rates. They can jump by several eV between coverages, with how well the hole heals. Of about 1,600 whose remaining atoms another calculation also reached, a fifth were over 10% lower with the rest in its lowest known form. RPBE's removal energies can be far below the others'. In one test each on Si, TiN and HfO₂, relaxing the slabs in RPBE at its own volume raised them by 1, 5 and 19% (up to 0.65 eV), which closed under a fifth of that difference. A second search, twice as hard and from another seed, ended over 0.05 eV a cell above or below the first in 3 of 78 plain overlayers, and in 33 of 76 rebuilt layers. Those 33 differed by a median 3% of the mean reaction energy (0.04 eV), and four by over 10%. On the same structures and one k-point, VASP differed from our DFT code by a mean 0.7% in both 173 reaction energies (0.01 eV) and 100 removal energies (0.03 eV).", "lowest_structure_in_r²SCAN+rVV10": "The added atoms lie on the surface, and break none of its back bonds. New bonds among the surface's own atoms: 2 La–O.", "reaction_energies_eV (negative is downhill)": [{"reaction": "O(surface) + 2 HCl(g) → 2 Cl(surface) + H₂O(g)", "mean_from_the_starting_surface": {"r²SCAN+rVV10": -2.68, "RPBE": -1.76, "rev-vdW-DF2": -2.32, "HSE06": -2.54}, "methods_on_its_sign": "they agree"}, {"reaction": "O(surface) + Cl₂(g) → 2 Cl(surface) + 1/2 O₂(g)", "mean_from_the_starting_surface": {"r²SCAN+rVV10": -2.12, "RPBE": -1.21, "rev-vdW-DF2": -1.62, "HSE06": -1.88}, "methods_on_its_sign": "they agree"}], "the_modified_layer": {"about": "All in r²SCAN+rVV10, as means over each group. For the surface's own atoms, two numbers are the values before and after the modification. Bonds are judged by distance. A back bond joins two of the starting surface's atoms, other than H and terminal groups, and counts as broken once it's 25% longer or another atom has gone into it. ICOHP (more negative for a stronger covalent bond, and not a bond energy) and the bond order ICOBI come from our DFT code's own, still provisional projection, and compare only between bonds of the same elements. Bader's charges are left out where their basins are in doubt. Löwdin's depend on the projection, and show only trends.", "added_atoms": [{"atoms": "2 Cl, bonded to 3 La", "height_over_those_Å": 1.9, "Bader_charge_e": -0.78, "Löwdin_charge_e": -0.36, "Cl–La": {"length_Å": 3.01, "range_Å": [2.92, 3.13], "ICOHP_eV": -2.2, "ICOBI": 0.34}}], "lowest_and_highest_added_atom_over_the_starting_top_Å": [1.14, 1.49], "mean_distance_to_the_nearest_like_added_atom_Å": {"Cl": 4.65}, "the_surface's_atoms": [{"atoms": "4 La, bonded to 1 Cl of the added atoms", "rise_Å": 0.02, "Bader_charge_e": [2.09, 2.08], "change_of_Löwdin_charge_e": -0.05, "back_bonds_an_atom": {"before": 6.0, "kept": 5.5, "lost_in_the_exchange": 0.5}, "kept_back_bonds": {"to": "O", "length_Å": [2.552, 2.527], "ICOHP_eV": [-3.12, -3.29], "ICOBI": [0.481, 0.496]}}, {"atoms": "1 La, bonded to 2 Cl of the added atoms", "rise_Å": 0.03, "Bader_charge_e": [2.09, 2.08], "change_of_Löwdin_charge_e": -0.07, "back_bonds_an_atom": {"before": 6.0, "kept": 5.0, "lost_in_the_exchange": 1.0}, "kept_back_bonds": {"to": "O", "length_Å": [2.572, 2.538], "ICOHP_eV": [-2.98, -3.22], "ICOBI": [0.461, 0.486]}}], "broken_back_bonds_in_the_cell": 0}, "levels_eV": {"about": "The edges are the highest filled and lowest empty levels on the mesh, from the vacuum over the top face. The whole slab's are often states of its untreated back, so the upper half's take only levels with a third or more of their weight above about the starting slab's middle, and can jump by 1 eV or more as a level crosses that share. They are a thin slab's, which may be surface states, and aren't the bulk's ionisation energy or electron affinity.", "edges": {"r²SCAN+rVV10": {"before": {"whole_slab": [-5.77, -1.34], "upper_half": [-5.77, -1.35]}, "after": {"whole_slab": [-6.32, -2.06], "upper_half": [-6.32, -2.06]}}, "HSE06": {"before": {"whole_slab": [-6.39, -1.05], "upper_half": [-6.39, -1.05]}, "after": {"whole_slab": [-6.94, -1.72], "upper_half": [-6.94, -1.72]}}}, "rise_of_the_vacuum_level_over_the_held_atoms'_potential": {"r²SCAN+rVV10": 0.66, "RPBE": 0.67, "rev-vdW-DF2": 0.62, "HSE06": 0.66}}, "other_structures": {"others_that_r²SCAN+rVV10_relaxed_to_within_0.01_to_0.2_eV_a_cell": 3, "some_with_other_sites_or_bonds (which needn't be the next lowest)": [{"r²SCAN+rVV10_energy_above_this_one_eV_a_cell": 0.1, "added_atoms": "2 Cl bonded to 3 La. Broken bonds of the surface's own: 0. New ones: 1."}]}, "structure": {"about": "Relaxed in r²SCAN+rVV10, in Cartesian Å, and without its 54 deepest atoms.", "cell": [[11.786, 0.0, 0.0], [-5.893, 10.207, 0.0], [0.0, 0.0, 30.0]], "added": ["Cl -1.97 9.89 13.77", "Cl 7.83 2.19 13.42"], "others": ["O -1.97 5.69 12.40", "O 3.97 9.02 12.35", "O 1.97 5.69 12.34", "O 0.06 2.24 12.30", "O 5.88 5.68 12.29", "O 3.89 2.41 12.24", "La 2.02 1.14 11.76", "La 0.00 4.54 11.74", "La 5.67 1.09 11.70", "La 7.87 4.63 11.68", "La 3.91 4.58 11.67", "La -1.97 7.86 11.66", "La 9.95 1.05 11.65", "La 2.08 7.88 11.63", "La 5.80 7.86 11.58", "O -4.01 9.00 11.53", "O 0.08 8.99 11.50", "O 6.06 3.28 10.31", "O 9.70 3.36 10.31", "O 3.90 6.83 10.24", "O 8.12 0.22 10.19", "O 7.90 6.49 10.18", "O 3.94 0.28 10.15", "O 1.93 3.43 10.14", "O -0.05 6.46 10.14", "O 11.56 0.11 10.11", "La -3.94 9.12 8.78", "La -0.01 9.10 8.76", "La 7.87 2.25 8.70", "La 1.91 5.63 8.69", "La -1.96 5.64 8.68", "La 3.91 2.26 8.68", "La 0.00 2.26 8.68", "La 3.92 9.14 8.66", "La 5.94 5.65 8.66"]}, "run_times": ["r²SCAN+rVV10 relaxation of the starting surface in our DFT code, with other functionals' single points (90 atoms): 2,592 s on 16 vCPUs (Intel Xeon).", "r²SCAN+rVV10 relaxations of a gas in our DFT code, with other functionals' single points, 4 runs (2 to 3 atoms): 93 to 800 s each on 8 vCPUs (AMD EPYC).", "relaxations with the treatment undone, on the learned potential PET-MAD-S (1.6): 94 s on 16 vCPUs (AMD EPYC).", "HSE06 single points in our DFT code, from r²SCAN+rVV10's states, 2 runs (90 to 91 atoms): 48 to 50 s each on one H100.", "basin hopping on the learned potentials PET-MAD-XS and PET-MAD-S (1.6), 2 runs (91 atoms): 803 to 1,054 s each on 16 vCPUs (AMD EPYC).", "r²SCAN+rVV10 relaxations of a coverage's candidates in our DFT code, with other functionals' single points (91 atoms): 8,505 s on 16 vCPUs (Intel Xeon).", "relaxations with a learned potential, and not DFT (91 atoms): 1 s on one shared H100.", "a look for atoms to remove, on the learned potential PET-MAD-S (1.6): 2 s on 16 vCPUs (Intel Xeon)."]}